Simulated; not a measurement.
{"formula": "Be4B", "space_group": "P4/nmm", "property": "relaxed structure and ground state", "method": {"name": "r²SCAN+rVV10", "program": "dft", "in_general": "The crystal is relaxed with density functional theory in a plane-wave PAW code, using r²SCAN+rVV10, with spin. That is r²SCAN, a meta-GGA functional, with the nonlocal rVV10 term for dispersion forces. DFT starts from a learned potential's guess (PET-MAD or PET-OMat) where that lies near the starting structure, and from the starting structure too where the guess goes far. A few collinear magnetic orders are tried wherever a moment survives, and the relaxation keeps the starting symmetry unless such an order lowers it. All this is at 0 K, for perfectly ordered crystals, without zero-point energy, spin–orbit coupling or a Hubbard U."}, "values": {"volume_Å3_per_atom": 7.84, "density_g_per_cm3": 1.99, "formation_energy_eV_per_atom": -0.015, "cohesive_energy_eV_per_atom": 4.38, "band_gap_eV": 0.0, "magnetic_order": "none"}, "structure": {"origin_choice": 2, "cell": {"a": 3.347, "c": 6.997}, "sites": [["Be", "2a", 0.75, 0.25, 0], ["Be", "2c", 0.25, 0.25, 0.481], ["Be", "4f", 0.75, 0.25, 0.3051], ["B", "2c", 0.25, 0.25, 0.1692]], "relaxed_in": "r²SCAN+rVV10", "starting_structure": "a measured one from the Crystallography Open Database", "before_relaxation": {"space_group": "P4/nmm", "origin_choice": 2, "cell": {"a": 3.369, "c": 7.05}, "sites": [["Be", "2a", 0.75, 0.25, 0], ["Be", "2c", 0.25, 0.25, 0.481], ["Be", "4f", 0.75, 0.25, 0.304], ["B", "2c", 0.25, 0.25, 0.169]]}}, "measured": ["Measured at an unlisted temperature: a = 3.369 Å and c = 7.050 Å (Becher and Schäfer, Zeitschrift für anorganische und allgemeine Chemie, 1962; COD 1511458). The relaxed volume is 2.0% smaller. In the measured cell, the relaxed fractional coordinates put every atom within 0.01 Å of its measured place."], "notes_on_the_results": {"notes": ["Relaxed Be₄B: space group P4/nmm, 10 atoms in the primitive cell, 7.84 Å³ per atom, 1.99 g/cm³", "Neighbours: Be1 has 4 B at 2.05 Å and 6 Be (2 at 2.13 and 4 at 2.37 Å) [BeB₄ tetrahedron]. Be2 has 12 Be (4 at 2.08, 4 at 2.25 and 4 at 2.38 Å) and 1 B at 2.18 Å. Be3 has 2 B at 1.92 Å and 9 Be at 2.08 to 2.37 Å. B has 9 Be (4 at 1.92, 4 at 2.05 and 1 at 2.18 Å).", "Formation energy: −0.015 eV per atom, from hcp Be (space group P6_3/mmc) and α-rhombohedral B (space group R-3m).", "Magnetism: no moments survive from a start with parallel spins.", "Band gap (r²SCAN+rVV10): none, so it is a metal. The density of states at the Fermi level, averaged over about 0.1 eV, is 0.09 per eV per atom."]}, "run_times": {"this_calculation": ["r²SCAN+rVV10 single point, 4 runs (10 atoms): from 6 s (384 k-points, light settings) to 9 s (128 k-points, spin-polarised) on 4 vCPUs (Intel Xeon), summing to 31 s.", "r²SCAN+rVV10 relaxation, 2 runs (10 atoms): 6 s (1,152 k-points, 6 steps) and 8 s (486 k-points, 5 steps) on 16 vCPUs.", "r²SCAN+rVV10 single point with band energies (10 atoms, 576 k-points, bands at 270 k-points): 4 s on 16 vCPUs (AMD EPYC).", "Together these used 6.9 vCPU-minutes."]}}